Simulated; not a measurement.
{"formula": "BaSr5Au6", "space_group": "Cmmm", "property": "Mössbauer parameters", "of": {"nucleus": "197Au"}, "method": {"name": "r²SCAN", "program": "dft", "known_error": "Those of linear gold(I) were 11 to 38% too small, and those of square-planar gold(III) up to 1.9 mm/s off, most of all where the measured one is near zero."}, "notes": ["Spin–orbit coupling is left out, which can move the gradients at and beside Au. In our tests it moved some heavy elements' by next to nothing, and Bi's in Bi₂Se₃ by over half.", "Where the asymmetry is near 1, the signs and Vzz's axis say little.", "The line was fitted to shifts from −1.47 to +2.45 mm/s, so one outside that range may be further off."], "caution": "Some of these results are doubtful; see the notes after them.", "structure": {"cell": {"a": 5.431, "b": 16.291, "c": 7.665}, "sites": [["Ba", "2a", 0, 0, 0], ["Sr", "2d", 0, 0, 0.5], ["Sr", "4i", 0, 0.3327, 0], ["Sr", "4j", 0, 0.3327, 0.5], ["Au", "4l", 0, 0.5, 0.2605], ["Au", "8n", 0, 0.1699, 0.2536]], "relaxed_in": "r²SCAN", "starting_structure": "a calculated one from the Alexandria database"}, "values": {"sites": {"Au1": {"isomer_shift_mm_per_s": null, "quadrupole_splitting_mm_per_s": -0.68, "Vzz_1e21_V_per_m2": -5.69, "asymmetry": 0.89, "Vzz_axis": "along b"}, "Au2": {"isomer_shift_mm_per_s": null, "quadrupole_splitting_mm_per_s": 0.6, "Vzz_1e21_V_per_m2": 5.7, "asymmetry": 0.04, "Vzz_axis": "along its bonds to Ba and Sr"}}}, "ground_state": {"method": "r²SCAN", "program": "dft", "energy_above_hull_meV_per_atom": 58, "magnetic_order": "none"}, "notes_on_the_results": {"notes": ["The parameters are for atoms at rest. Velocities are for the γ ray of 77.3 keV. The splitting has the sign of eQVzz, for the ground level's tabulated quadrupole moment Q of +547 mb (Stone, IAEA, INDC(NDS)-0833, 2021). A site's number counts its element's sites in the structure's order.", "At Au1 the isomer shift comes out as +7.13 mm/s.", "At Au1, a coarser mesh of k-points changes the quadrupole splitting by 0.04 mm/s.", "At Au2 the isomer shift comes out as +6.92 mm/s.", "By Löwdin's projections in the DFT code, Au1's d orbitals hold 9.71 electrons, and dxy + dx²−y² − (dxz + dyz)/2 − dz² is 0.00, with z along the axis of Vzz; Au2's d orbitals hold 9.71 electrons, and dxy + dx²−y² − (dxz + dyz)/2 − dz² is 0.00, with z along the axis of Vzz. These counts move charge from anions to cations, so they compare only between sites with like neighbours, and to about 0.03 electron. A positive imbalance makes Vzz more positive, but uneven p orbitals, which aren't counted, often outweigh it.", "The isomer shift is against a source in Pt, from the density at the nucleus by a straight line that is fitted to the measured shifts of 12 sites. It misses those by nearly a fifth of their range, so the shift isn't given as a value."]}, "run_times": {"this_property": ["r²SCAN single point with electric field gradients (12 atoms, 540 k-points): 2.8 min on 4 vCPUs (Intel Xeon).", "r²SCAN single point with electric field gradients on a coarser k-mesh as a check (12 atoms, 270 k-points): 80 s on 4 vCPUs (Intel Xeon).", "r²SCAN single point (12 atoms, 270 k-points): 15 s on 16 vCPUs (AMD EPYC).", "Together these used 21 vCPU-minutes."]}}